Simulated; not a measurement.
{"formula": "BSeCl", "space_group": "C2/m", "property": "electric field gradients and quadrupole couplings", "method": {"name": "r²SCAN+rVV10", "program": "dft", "known_error": "In our tests on 74 crystals, 83 quadrupole couplings of various elements lay typically 10% from the measured ones, and within 25% four times in five, though small ones can be far off."}, "notes": ["The gradients are for atoms at rest. Vzz is the tensor's principal value of largest size. A coupling is the size of eQVzz/h, for the isotope's tabulated quadrupole moment Q (Stone, IAEA, INDC(NDS)-0833, 2021).", "The remaining notes are on the crystal's structure and ground state.", "The gap in r²SCAN+rVV10 is typically 20 to 30% too narrow, by our tests."], "caution": "The crystal's structure or ground state is in some doubt; see the notes after the results.", "structure": {"cell": {"a": 13.092, "b": 3.207, "c": 7.407, "beta": 112.9}, "sites": [["B", "4i", 0.1418, 0, 0.2414], ["Se", "4i", 0.2763, 0, 0.779], ["Cl", "4i", -0.0167, 0, 0.7312]], "relaxed_in": "r²SCAN+rVV10", "starting_structure": "a calculated one from the Alexandria database"}, "values": {"sites": {"B": {"Vzz_1e21_V_per_m2": 2.35, "asymmetry": 0.1, "isotope": "11B", "quadrupole_coupling_size_MHz": 2.31, "highest_NQR_line_MHz": 1.16}, "Se": {"Vzz_1e21_V_per_m2": 23.9, "asymmetry": 0.36}, "Cl": {"Vzz_1e21_V_per_m2": 20.8, "asymmetry": 0.66, "Vzz_axis": "towards a neighbouring B", "isotope": "35Cl", "quadrupole_coupling_size_MHz": 41.2, "highest_NQR_line_MHz": 22.0}}}, "ground_state": {"method": "r²SCAN+rVV10", "program": "dft", "energy_above_hull_meV_per_atom": 58, "magnetic_order": "none"}, "notes_on_the_results": {"notes": ["By Löwdin's projections, Cl's p orbital along the axis of Vzz holds 1.47 electrons, and the two across it 1.85 each on average. These counts move charge from anions to cations, so they compare only between sites with like neighbours, and to about 0.03 electron. In our tests such counts followed large changes of a gradient, but not always those of about 10%.", "The remaining notes are on the crystal's structure and ground state.", "The crystal's relaxation moved far from the starting structure.", "Another structure of this formula, one built by analogy with a form of GaSeCl, in space group Pnnm, whose strongest bonds, judged by their lengths, form layers, lies 56 meV per atom below the crystal."]}, "run_times": {"this_property": ["r²SCAN+rVV10 single point with electric field gradients (6 atoms, 288 k-points): 12 s on 4 vCPUs (Intel Xeon).", "r²SCAN+rVV10 single point (6 atoms, 288 k-points): 14 s on 4 vCPUs (Intel Xeon).", "Together these used 1.7 vCPU-minutes."]}}